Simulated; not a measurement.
{"material": "amorphous SiO₂/largely crystalline HfO₂ with an oxide layer of 75% Mo and 25% Ti", "family": "dipole layers between amorphous silica and largely crystalline hafnia", "design": {"dopant": "Mo", "codopant": "Ti", "share": 25}, "added_cations_1e14_per_cm2": {"Mo": 5.44, "Ti": 1.81}, "method": "Learned potentials made this structure. NEP89 quenched the two films, and PET-MAD relaxed them, and then, with every mass set to 25 u, melted the middle of the stack at 5000 K, held it at 3200 K for 4.5 ps, cooled it to 1400 K in 9 ps and then to 100 K, and relaxed it. r²SCAN at 500 eV (PAW, Γ point, dipole correction) then relaxed it for up to 12 steps, towards 0.12 eV/Å. Atoms tagged 0 stayed where the potentials put them, and those tagged 2 moved as one body. The undoped stacks' and crystalline oxides' values were calculated beforehand in the DFT code, with the same PAW files. A threshold shift is the vacuum step of a blank, which is the same stack with a layer of HfO₂, less this stack's.", "check_against_measurements": "This method missed its check: for six elements, differences between mean shifts were 0.32 V off, where 0.25 was allowed and predicting no change gives 0.44. That supports a large change's direction, and not its size. The other quantities are unchecked. No measured shift was compared for Mo. Measured with Ti alone, in other stacks: about +0.25 V for 1 nm of its oxide (Maeng et al., Applied Physics Letters 96, 082905, 2010).", "limits": "There is no silicon channel, gate metal or fixed charge, and the layer was put at the interface by hand. The potentials have no explicit long-range electrostatics. PET-MAD's energies favour large dipoles more than r²SCAN's do, so it probably exaggerates differences between layers. The slab's free faces can set its gap. The melt's height is fixed by an assumed volume for each oxide, which the added thickness mostly repeats.", "note": "This is one small glass. Its step scatters from glass to glass by 0.6 to 1.2 V, depending on the layer, so only the mean of many is a prediction. A state's shares are as the DFT code divides it among the atoms, and another division would give other shares.", "zero_of_the_shifts": "The blank only adds HfO₂ to HfO₂, which should shift nothing, yet its vacuum step lies 0.26 ± 0.05 V from that of the stack with no layer, for an unknown cause. So the zero of these shifts is unsure by about that much, and those from the blank were mostly more negative than the measured ones.", "threshold_shift_of_all_cells_V": {"mean": -0.298, "standard_error": 0.073, "cells": 119, "mean_from_the_stack_with_no_layer": -0.015}, "r2SCAN": {"vacuum_step_hafnia_less_silica_eV": -0.601, "slab_gap_eV": 2.281, "highest_filled_state_shares": {"Si": 0.0, "O": 0.96, "Hf": 0.04, "Mo": 0.01, "Ti": 0.0}, "lowest_empty_state_shares": {"Si": 0.01, "O": 0.42, "Hf": 0.01, "Mo": 0.56, "Ti": 0.0}, "threshold_shift_V": -1.093, "largest_force_left_eV_per_angstrom": 1.369, "dopants": {"Mo": {"effective_coordination_number": 3.72, "oxygen_bond_angstrom": 1.767, "share_of_its_oxygens_on_Si": 0.24, "share_of_its_oxygens_on_Hf": 0.4}, "Ti": {"effective_coordination_number": 4.94, "oxygen_bond_angstrom": 1.924, "share_of_its_oxygens_on_Si": 0.0, "share_of_its_oxygens_on_Hf": 0.91}}, "Si_O_Si_bridges": 45, "oxygens_on_one_Si": 6, "O_O_bonds": 0}, "structure_from_the_learned_potentials": {"cell_angstrom": [10.5, 10.5, 30.0], "elements": "Si O O O O O Si O O O O O Si Si O Si O O O Si O O O Si O Si Si Si O O Si Si O Si Si Si O O O Si Si O Si O O Si O O O O O Si O Si O O O O Si O Si O Si O O O O O O O O O O O O O O O Hf Hf O O O O O Hf Hf Hf Hf O O O O O O O Hf O Hf Hf O Hf O Hf Hf O O O O O Hf O O O O O O Hf O O O Hf O O Hf Hf O Hf O O Hf O Hf Hf O Hf O O O O O O Hf Hf O O O Mo O O O O O O O Ti Mo Mo O O O O Mo O O Ti O O Mo O O O Mo O", "tags": "110111110011111110000100100001110110001000001000001010101010001011100111111222121221212111212211212222212221112112122112121111122212212211122211111111111111111111111111111111", "positions_angstrom": [[10.272, 2.992, 11.111], [0.586, 3.312, 16.365], [5.498, 1.942, 7.598], [5.273, 6.955, 16.32], [9.155, 2.137, 11.921], [3.641, 7.881, 9.855], [2.495, 6.891, 9.214], [1.428, 7.246, 15.886], [8.62, 5.064, 6.498], [3.021, 6.167, 7.804], [9.763, 3.64, 13.968], [7.203, 3.978, 10.949], [5.139, 7.398, 10.315], [8.791, 2.446, 13.464], [4.816, 1.217, 15.221], [1.843, 6.54, 11.995], [8.024, 6.377, 11.694], [2.45, 4.68, 5.595], [6.457, 4.384, 7.827], [3.416, 8.642, 6.059], [3.221, 0.674, 7.238], [8.142, 5.807, 9.114], [1.993, 8.897, 6.855], [6.089, 3.212, 6.775], [8.807, 0.942, 14.148], [8.752, 9.887, 7.12], [2.376, 6.126, 6.289], [6.188, 8.374, 7.61], [5.011, 3.895, 5.772], [3.896, 1.46, 9.675], [4.194, 4.953, 11.659], [6.394, 3.35, 12.211], [9.232, 0.253, 5.82], [8.249, 5.174, 10.595], [0.653, 4.338, 13.402], [0.744, 7.982, 7.381], [3.233, 3.182, 7.59], [9.786, 8.64, 7.292], [1.124, 7.707, 8.911], [7.53, 5.58, 7.614], [8.826, 3.444, 6.399], [0.48, 1.343, 7.438], [0.002, 1.269, 5.878], [3.533, 9.895, 5.028], [4.884, 5.761, 10.386], [3.462, 3.5, 5.991], [7.404, 2.807, 5.928], [4.726, 8.61, 6.992], [8.807, 0.345, 8.439], [3.287, 2.171, 5.084], [5.738, 7.686, 11.819], [3.953, 1.818, 8.139], [1.014, 0.155, 13.546], [2.821, 0.724, 5.631], [3.527, 3.539, 11.178], [9.991, 2.781, 5.471], [7.28, 2.992, 13.51], [9.069, 2.975, 7.941], [7.034, 7.19, 12.708], [6.768, 6.92, 7.192], [9.789, 1.638, 8.498], [0.836, 6.633, 6.451], [4.035, 1.986, 11.191], [7.237, 9.408, 6.946], [5.573, 2.039, 11.705], [0.071, 2.016, 9.866], [0.997, 3.314, 12.148], [3.229, 7.18, 5.378], [1.272, 0.677, 5.117], [9.696, 4.446, 10.682], [3.428, 1.996, 17.625], [6.092, 8.195, 9.25], [3.847, 8.905, 21.285], [9.022, 5.281, 21.362], [6.433, 8.866, 21.282], [10.13, 5.371, 24.922], [2.073, 5.377, 24.962], [7.641, 3.629, 23.154], [2.593, 1.627, 19.735], [0.925, 0.122, 24.542], [8.96, 1.855, 21.334], [10.168, 3.621, 22.965], [2.074, 8.871, 24.962], [0.569, 5.848, 12.72], [4.875, 5.383, 24.903], [10.347, 0.336, 20.885], [3.506, 8.876, 23.427], [10.173, 3.53, 20.812], [2.595, 5.697, 19.416], [9.334, 8.765, 17.684], [4.876, 1.882, 24.905], [1.572, 10.305, 20.035], [10.167, 7.123, 22.966], [4.916, 7.128, 22.945], [1.073, 2.016, 21.186], [6.24, 2.036, 20.577], [8.758, 5.379, 23.45], [3.933, 7.29, 19.26], [8.758, 1.879, 23.449], [0.926, 7.124, 24.544], [7.644, 7.131, 23.154], [6.166, 0.131, 24.537], [4.875, 8.88, 24.901], [0.47, 8.939, 16.704], [0.927, 3.623, 24.544], [2.387, 0.123, 23.144], [4.915, 3.626, 22.949], [9.814, 5.682, 15.786], [9.388, 8.874, 21.058], [3.763, 5.489, 21.237], [6.168, 3.63, 24.537], [8.633, 3.624, 19.39], [5.793, 4.212, 18.858], [7.315, 5.381, 24.966], [3.828, 1.839, 21.319], [2.39, 3.626, 23.147], [10.131, 8.879, 24.921], [8.145, 8.778, 19.327], [3.385, 3.635, 19.534], [2.077, 1.872, 24.961], [9.772, 9.572, 11.983], [6.168, 7.131, 24.534], [9.137, 6.817, 19.361], [1.564, 7.517, 20.045], [5.285, 7.257, 20.837], [7.597, 5.44, 19.387], [3.992, 0.071, 19.328], [3.507, 1.876, 23.43], [7.318, 1.882, 24.972], [7.64, 0.132, 23.155], [5.036, 3.739, 20.814], [7.315, 8.882, 24.967], [3.506, 5.378, 23.429], [5.371, 0.045, 20.846], [2.387, 7.126, 23.142], [8.758, 8.882, 23.448], [9.3, 0.468, 19.176], [0.952, 5.522, 17.99], [6.856, 6.325, 14.075], [4.914, 0.129, 22.948], [10.135, 1.873, 24.918], [10.166, 0.119, 22.962], [10.376, 6.84, 20.873], [7.658, 1.739, 19.097], [3.318, 9.459, 14.192], [1.952, 5.986, 10.448], [2.103, 8.991, 17.804], [9.124, 9.695, 13.52], [5.402, 4.23, 16.022], [7.491, 5.624, 17.175], [3.227, 0.816, 12.0], [7.642, 8.628, 13.285], [0.564, 0.475, 16.557], [1.859, 8.18, 12.15], [3.356, 5.128, 17.502], [2.823, 8.884, 19.441], [10.472, 2.015, 17.29], [2.376, 9.879, 12.878], [5.366, 4.504, 12.679], [0.723, 2.491, 18.877], [6.84, 10.354, 19.331], [3.248, 5.922, 12.552], [0.938, 5.553, 16.193], [8.732, 2.133, 17.176], [1.675, 4.606, 14.625], [4.404, 3.757, 17.68], [6.692, 7.327, 19.258], [5.052, 9.65, 16.966], [4.834, 0.826, 16.874], [0.993, 5.08, 20.627], [6.336, 5.39, 21.001], [10.05, 8.834, 14.728], [6.327, 5.758, 15.847], [6.196, 1.798, 17.615]]}, "structure_after_r2SCAN": {"cell_angstrom": [10.5, 10.5, 30.0], "elements": "Si O O O O O Si O O O O O Si Si O Si O O O Si O O O Si O Si Si Si O O Si Si O Si Si Si O O O Si Si O Si O O Si O O O O O Si O Si O O O O Si O Si O Si O O O O O O O O O O O O O O O Hf Hf O O O O O Hf Hf Hf Hf O O O O O O O Hf O Hf Hf O Hf O Hf Hf O O O O O Hf O O O O O O Hf O O O Hf O O Hf Hf O Hf O O Hf O Hf Hf O Hf O O O O O O Hf Hf O O O Mo O O O O O O O Ti Mo Mo O O O O Mo O O Ti O O Mo O O O Mo O", "tags": "110111110011111110000100100001110110001000001000001010101010001011100111111222121221212111212211212222212221112112122112121111122212212211122211111111111111111111111111111111", "positions_angstrom": [[10.299, 2.982, 11.113], [0.495, 3.463, 16.397], [5.498, 1.942, 7.598], [5.315, 7.022, 16.338], [9.185, 2.125, 11.927], [3.64, 7.881, 9.824], [2.492, 6.885, 9.212], [1.485, 7.328, 15.785], [8.62, 5.064, 6.498], [3.021, 6.167, 7.804], [9.774, 3.663, 13.944], [7.234, 3.88, 10.884], [5.129, 7.379, 10.276], [8.812, 2.461, 13.465], [4.521, 1.229, 15.032], [1.909, 6.501, 12.006], [8.004, 6.312, 11.631], [2.45, 4.68, 5.595], [6.457, 4.384, 7.827], [3.416, 8.642, 6.059], [3.221, 0.674, 7.238], [8.165, 5.782, 9.094], [1.993, 8.897, 6.855], [6.089, 3.212, 6.775], [8.861, 0.965, 14.159], [8.752, 9.887, 7.12], [2.376, 6.126, 6.289], [6.188, 8.374, 7.61], [5.011, 3.895, 5.772], [3.903, 1.442, 9.674], [4.234, 4.909, 11.631], [6.419, 3.295, 12.167], [9.232, 0.253, 5.82], [8.254, 5.111, 10.558], [0.681, 4.337, 13.4], [0.744, 7.982, 7.381], [3.233, 3.182, 7.59], [9.786, 8.64, 7.292], [1.117, 7.692, 8.909], [7.53, 5.58, 7.614], [8.826, 3.444, 6.399], [0.48, 1.343, 7.438], [0.002, 1.269, 5.878], [3.533, 9.895, 5.028], [4.884, 5.74, 10.347], [3.462, 3.5, 5.991], [7.404, 2.807, 5.928], [4.726, 8.61, 6.992], [8.807, 0.345, 8.439], [3.287, 2.171, 5.084], [5.728, 7.689, 11.758], [3.953, 1.818, 8.139], [1.79, -0.362, 14.319], [2.821, 0.724, 5.631], [3.552, 3.491, 11.187], [9.991, 2.781, 5.471], [7.292, 2.966, 13.48], [9.069, 2.975, 7.941], [7.073, 7.251, 12.579], [6.768, 6.92, 7.192], [9.789, 1.638, 8.498], [0.836, 6.633, 6.451], [4.023, 1.924, 11.213], [7.237, 9.408, 6.946], [5.569, 1.978, 11.718], [0.075, 2.011, 9.859], [1.022, 3.308, 12.146], [3.229, 7.18, 5.378], [1.272, 0.677, 5.117], [9.718, 4.43, 10.673], [3.399, 2.11, 17.463], [6.091, 8.194, 9.236], [4.032, 9.026, 21.047], [9.17, 5.363, 21.122], [6.625, 8.959, 20.912], [10.328, 5.48, 24.704], [2.271, 5.486, 24.743], [7.839, 3.738, 22.935], [2.677, 1.759, 19.568], [1.123, 0.23, 24.324], [9.13, 1.988, 21.161], [10.365, 3.729, 22.746], [2.272, 8.979, 24.743], [0.612, 5.844, 12.712], [5.072, 5.492, 24.685], [10.439, 0.46, 20.646], [3.703, 8.984, 23.209], [10.339, 3.614, 20.577], [2.697, 5.789, 19.24], [9.556, 8.983, 17.668], [5.074, 1.991, 24.687], [1.681, 10.418, 19.816], [10.365, 7.232, 22.747], [5.114, 7.236, 22.726], [1.222, 2.076, 21.04], [6.388, 2.134, 20.344], [8.956, 5.487, 23.231], [4.02, 7.382, 19.052], [8.955, 1.987, 23.231], [1.123, 7.232, 24.326], [7.841, 7.239, 22.936], [6.364, 0.24, 24.318], [5.072, 8.989, 24.683], [0.618, 9.118, 16.572], [1.124, 3.731, 24.326], [2.585, 0.232, 22.925], [5.113, 3.735, 22.73], [9.873, 5.792, 15.657], [9.49, 9.022, 20.826], [3.931, 5.615, 21.023], [6.365, 3.738, 24.318], [8.774, 3.718, 19.125], [5.941, 4.211, 18.639], [7.512, 5.489, 24.748], [3.999, 1.924, 21.099], [2.587, 3.735, 22.928], [10.328, 8.988, 24.703], [8.129, 8.789, 19.184], [3.537, 3.743, 19.372], [2.274, 1.981, 24.743], [10.331, 9.884, 12.227], [6.365, 7.239, 24.315], [9.207, 6.929, 19.179], [1.668, 7.654, 19.832], [5.388, 7.324, 20.598], [7.742, 5.503, 19.195], [4.134, 0.198, 19.089], [3.704, 1.984, 23.211], [7.515, 1.991, 24.753], [7.837, 0.241, 22.937], [5.192, 3.817, 20.614], [7.512, 8.99, 24.749], [3.703, 5.486, 23.211], [5.527, 0.173, 20.598], [2.584, 7.234, 22.924], [8.955, 8.99, 23.229], [9.544, 0.982, 18.858], [0.996, 5.666, 17.906], [6.883, 6.544, 14.012], [5.112, 0.237, 22.73], [10.332, 1.981, 24.699], [10.363, 0.228, 22.744], [10.501, 6.952, 20.66], [7.665, 1.927, 18.722], [4.207, 9.134, 13.674], [1.981, 5.974, 10.448], [2.297, 9.176, 17.581], [9.192, 9.757, 13.474], [5.445, 4.337, 15.856], [7.587, 5.691, 17.0], [3.182, 0.767, 12.02], [7.821, 8.715, 12.846], [0.601, 0.687, 16.514], [2.004, 8.127, 12.198], [3.387, 5.172, 17.331], [2.944, 9.004, 19.243], [10.405, 2.132, 17.314], [2.759, 9.688, 13.003], [5.439, 4.492, 12.619], [0.88, 2.788, 18.8], [7.054, 10.529, 19.041], [3.293, 5.849, 12.55], [0.983, 5.642, 16.113], [8.687, 2.268, 16.849], [1.713, 4.578, 14.609], [4.46, 3.8, 17.505], [6.743, 7.35, 18.99], [5.07, 9.702, 16.722], [4.727, 0.857, 16.68], [1.148, 5.219, 20.502], [6.477, 5.469, 20.782], [9.939, 8.887, 14.76], [6.364, 5.871, 15.744], [6.092, 1.899, 17.299]]}, "run_times": ["melt and quench of 2 cells with the learned potential PET-MAD, 64 runs (174 atoms): 2,381 to 6,620 s each on 4 vCPUs (AMD EPYC, Intel Xeon).", "r²SCAN relaxation, 127 runs (174 atoms): 99 to 1,526 s each on 16 vCPUs (AMD EPYC, Intel Xeon).", "HSE06 single point, 4 runs (174 atoms): 614 to 946 s each on 16 vCPUs (AMD EPYC, Intel Xeon)."]}